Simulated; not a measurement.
{"formula": "LiSc2Mg5", "space_group": "I4/mmm", "property": "relaxed structure and formation energy", "method": {"name": "r²SCAN", "program": "dft", "known_error": "On alloys and other crystals with few anions or none in our tests, it missed measured formation enthalpies by 0.05 eV per atom and volumes by 1.5% on average. Its competing phases and elements may have used any of our builds. Put on one zero, their energies agreed within 0.13 meV per atom in nine of ten, but about one magnetic run in fifty ended in another state."}, "notes": ["A learned potential took the relaxation's first steps, and DFT finished it. No distortion of lower symmetry was looked for, except any that an order of spins or orbitals brings, so the crystal may be unstable against one.", "The hull is built from a list of measured and predicted phases of these elements, in the same method. Most of those were relaxed by a learned potential and then loosely by DFT, which in a few left the potential's cell as it was.", "In our tests the cohesive energies of 22 transition metals missed by 0.4 eV per atom on average, and a compound carries its elements' errors in proportion.", "The states at the Fermi level are averaged over about 0.1 eV.", "A label such as Mg1 counts that element's sites, in the structure's order.", "The formation energy is relative to bcc Li, hcp Sc (ferromagnetic in r²SCAN, unlike the real metal; the moments lower that metal by about 40 meV per Sc atom) and hcp Mg.", "Our list of phases has no other structure of this formula, so none was compared."], "caution": "Some of these results are doubtful; see the notes after them.", "structure": {"cell": {"a": 4.569, "c": 17.257}, "sites": [["Li", "2a", 0, 0, 0], ["Sc", "4e", 0, 0, 0.2521], ["Mg", "2b", 0, 0, 0.5], ["Mg", "8g", 0, 0.5, 0.1199]], "relaxed_in": "r²SCAN", "before_relaxation": {"source": "a calculated one from the Alexandria database", "space_group": "I4/mmm", "cell": {"a": 4.618, "c": 16.957}, "sites": [["Li", "2a", 0, 0, 0], ["Sc", "4e", 0, 0, 0.2518], ["Mg", "2b", 0, 0, 0.5], ["Mg", "8g", 0, 0.5, 0.1201]]}}, "values": {"formation_energy_eV_per_atom": -0.025, "energy_above_hull_meV_per_atom": 19, "cohesive_energy_eV_per_atom": 2.3, "band_gap_eV": 0.0, "states_at_fermi_level_per_eV_per_atom": 0.68, "unenhanced_sommerfeld_coefficient_mJ_per_K2_per_mol_of_atoms": 1.6, "density_g_per_cm3": 2.01, "volume_Å3_per_atom": 22.52, "magnetic_order": "none", "kind_of_order_is_decided_in_this_method": false, "list_of_orders": [{"order": "parallel spins (0.3 μB on Sc)", "energy_meV_per_magnetic_atom": 0}, {"order": "spins opposed in all of the Sc–Sc pairs at 8.36 Å (0.3 μB on Sc)", "energy_meV_per_magnetic_atom": 1.0}, {"order": "no moments", "energy_meV_per_magnetic_atom": 3.0}], "dimensions_of_bonding": 3, "is_polar": false, "nearest_neighbours_Å": {"Li–Mg": 3.08, "Mg–Mg": 3.08, "Sc–Mg": 3.18}, "neighbours": {"Li": "12 Mg (8 at 3.08 and 4 at 3.23 Å) [cuboctahedron]", "Sc": "8 Mg (4 at 3.18 and 4 at 3.23 Å) and 4 Sc at 3.23 Å [cuboctahedron]", "Mg1": "8 Mg at 3.08 Å and 4 Li at 3.23 Å [cuboctahedron]", "Mg2": "2 Li at 3.08 Å, 6 Mg (2 at 3.08 and 4 at 3.23 Å) and 4 Sc (2 at 3.18 and 2 at 3.23 Å) [cuboctahedron]"}, "lowest_mixture_of_other_formulas": [{"formula": "LiMg2", "space_group": "I4/mmm", "share_of_atoms": 0.375, "formation_energy_eV_per_atom": -0.056, "structure_is_from": "the Materials Project"}, {"formula": "ScMg", "space_group": "Pm-3m", "share_of_atoms": 0.375, "formation_energy_eV_per_atom": -0.039, "structure_is_from": "the Materials Project"}, {"formula": "ScMg3", "space_group": "P6_3/mmc", "share_of_atoms": 0.25, "formation_energy_eV_per_atom": -0.033, "structure_is_from": "the Materials Project"}], "energy_above_that_mixture_meV_per_atom": 19}, "notes_on_the_results": {"notes": ["The relaxed crystal is itself among the listed phases, one from Alexandria.", "The magnetic order is undecided, since the lowest states are too close to rank with confidence. One of them has a net moment of 1.1 μB per formula unit, and the values are for another.", "This is the lowest state found from nine collinear starts. The list's distances and energies, per Sc, are from rougher runs with fewer k-points, on the structure relaxed from parallel spins. With the two compared states relaxed and with the full k-points, this state lies 0.4 meV per Sc below parallel spins."]}, "run_times": {"relaxation_and_ground_state": ["The learned potential PET-MAD, first guess at the structure, which DFT may not use (8 atoms): 17 s on 4 vCPUs (AMD EPYC).", "r²SCAN single point, 10 runs (8 atoms): from 3 s (75 k-points, spin-polarised) to 16 s (512 k-points, spin-polarised) on 4 vCPUs (AMD EPYC), summing to 69 s.", "r²SCAN single point, 13 runs (16 atoms, spin-polarised): from 4 s (128 k-points, light settings) to 14 s (144 k-points, light settings) on 16 vCPUs, summing to 1.7 min.", "r²SCAN relaxation, 2 runs (8 atoms): 5 s (512 k-points, 6 steps) and 7 s (243 k-points, spin-polarised, 5 steps) on 16 vCPUs (AMD EPYC).", "r²SCAN single point with band energies (8 atoms, 243 k-points, bands at 127 k-points): 5 s on 4 vCPUs (AMD EPYC).", "Together these used 36 vCPU-minutes."]}}